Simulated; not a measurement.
{"formula": "BaSnF4", "space_group": "P4/nmm", "property": "point defect", "of": {"defect": "Sb on Sn's site"}, "method": {"name": "r²SCAN+rVV10 supercell at one k-point, searched from several starting structures in PBEsol, corrected for its size, and set against HSE06's band edges", "program": "VASP 6.6.1, with our DFT code for the band edges and the permittivity, and pydefect 0.10.1 for the correction", "known_error": "Twenty donors' levels were 0.15 eV from measured ones on average, but the seven deeper than 0.1 eV were 0.4 off and the worst 1.4; formation energies were 0.5 eV off for Schottky and Frenkel pairs, nearly all in halides, and a like calculation of neutral oxygen vacancies was 0.8 eV off."}, "notes": ["Charges from +1 to −3 were calculated, in a supercell of 60 atoms whose images lie 9.6 Å apart. There, at one mean-value k-point, away from Γ, VASP relaxed 16 defect structures with PBEsol, and then, with r²SCAN+rVV10, the best at each charge that the defect held. A relaxation stops, often at its first step in the second functional, once it is predicted to gain under 4 meV more in the first or 8 meV in the second, and that gain is counted. One that runs out of steps may have up to 50 meV left. The size correction (after Kumagai and Oba) uses a static permittivity of 8 to 34 by axis.", "Only the nearest neighbours are listed, so longer bonds may be left out.", "The remaining notes are on the crystal's structure and ground state.", "The gap of a halide in r²SCAN+rVV10 is typically 25 to 35% too narrow, by our tests."], "caution": "Some of these results are doubtful; see the notes after them.", "structure": {"origin_choice": 2, "cell": {"a": 4.307, "c": 10.822}, "sites": [["Ba", "2c", 0.25, 0.25, 0.1367], ["Sn", "2c", 0.25, 0.25, 0.6199], ["F", "2a", 0.75, 0.25, 0], ["F", "2c", 0.25, 0.25, 0.8116], ["F", "4f", 0.75, 0.25, 0.3186]], "relaxed_in": "r²SCAN+rVV10", "starting_structure": "a calculated one from the Materials Project"}, "values": {"stable_charges": null, "transition_levels": null, "formation_energy_with_fermi_level_at_valence_band_top_eV": null, "formation_energy_with_fermi_level_in_mid_gap_eV": null}, "ground_state": {"method": "r²SCAN+rVV10", "program": "our DFT code", "energy_above_hull_meV_per_atom": 0, "magnetic_order": "none"}, "notes_on_the_results": {"notes": ["The band edges are HSE06's, by our DFT code, 4.4 eV apart. Aligned by the mean electrostatic potential, HSE06's valence-band top lies 0.43 eV below r²SCAN+rVV10's, and its conduction-band bottom 0.19 eV above r²SCAN+rVV10's, whose gap is 3.78 eV with the supercell's settings. These values leave out spin–orbit coupling, which narrows the ground state's gap by 0.02 eV. Unless it is said below, a deep level stays put while those edges move, so its depth changes by that edge's shift.", "The defect's levels aren't settled, since at a charge of −1, −2 and −3 the whole cell rearranged. Started from the same rearrangement, the perfect supercell gains nothing that matters in PBEsol, so the rearrangement is the defect's own, and reaches too far for this cell.", "The study goes on without counting those runs of the defect, so none of the numbers below is settled. That leaves no calculated state at a charge of −2 and −3, though one there may be stable. It may lie far lower, so any formation energy below may be far too high, and any charge beyond those that were calculated is a guess. As the Fermi level rises through the gap, the defect's charge goes from +1 to 0, then −1. (+1/0) lies 3.04 eV above the valence-band top and 1.37 eV below the conduction-band bottom: its electron traps itself on a single Sb (one with 5 F neighbours). That comes from the closed shell's own orbital, counted from the band edge, which avoids the self-interaction that spreads such a carrier. This level moves with that edge, so HSE06's shift is no part of its depth. (0/−1) isn't settled: it comes out 4.19 eV above the valence-band top and 0.21 eV below the conduction-band bottom, but would move towards the trapped electron's level by as much as that one is too deep. The crossing (+1/−1) doesn't depend on that, and lies 3.61 eV above the valence-band top. A missing state could only deepen the donor level.", "At a charge of +1, it has 5 F at 1.97 to 2.09 Å, where Sn had 5 F at 2.07 to 2.25 Å. At a charge of −1, it has 4 F at 2.21 to 2.40 Å, where Sn had 5 F at 2.07 to 2.25 Å (of which 1 F is now 2.93 Å away), and lies 0.3 Å off the site, and 2 F atoms have moved 1.0 to 1.1 Å off their sites. At a charge of 0 the defect has the trapped electron. 58% of its orbital is on one Sb, with 16% in all on two F nearby. The Sb's 5 bonds to F, of 1.97 to 2.09 Å, lengthen by between 0.04 and 0.52 Å. The Sb moves 0.26 Å relative to those neighbours.", "Formation energy, not settled: 0.26 eV with the Fermi level in mid-gap (−1.95 eV at the valence-band top and 0.88 eV at the conduction-band bottom), under the conditions of growth that favour the defect most, with chemical potentials, counted from the elements at 0 K, of 0.00 eV for Sb and −0.60 eV for Sn, in equilibrium with elemental Sb, solid BaF₂ from the Materials Project and solid BaSnF₆ from the Materials Project. Where the energy is below zero, the defect would form until it had moved the Fermi level.", "At a charge of 0 the defect can capture a hole from the valence-band top, which frees 3.04 eV. Its luminescence isn't settled, since its levels aren't, so these numbers are only for information. The atoms then move, by 6.6 amu^½ Å in mass-weighted distance, and give 2.10 eV to phonons, so the emission peaks at 0.94 eV. Of that relaxation, 0.50 eV is the correction for the cell's size, mostly for the ions' polarisation beyond it. The motion and its forces are only those within the cell. By the forces that set off that motion, the phonons' mean energy is 28 meV, and so the Huang–Rhys factor is 75. That makes the band 0.57 eV wide at half its height in the cold, and 0.81 eV at 300 K. The two states' parabolas cross 0.10 eV up, which is the classical barrier to capture without light. Any error in HSE06's gap passes into these energies.", "At a charge of −1, −2 and −3 at least one starting structure didn't settle, or rearranged the whole cell, and is left out.", "These further numbers aren't settled. States at a charge of −1, −2 and −3 aren't counted, since the whole cell rearranged. If they are counted, then by r²SCAN+rVV10's own states, at +1, 0, −1, −2 and −3, without the trapped one, (+1/−3) lies 1.26 eV below the conduction-band bottom, the uncounted state at a charge of −1 misses being stable by 0.54 eV and the uncounted state at a charge of −2 misses being stable by 0.70 eV."]}, "run_times": {"this_property": ["Our DFT code, r²SCAN single point, 2 runs (12 atoms): 11 s (64 k-points) and 20 s (196 k-points) on 4 vCPUs (AMD EPYC).", "Our DFT code, r²SCAN single point with band energies, 5 runs (12 atoms): from 8 s (64 k-points, bands at 4 k-points) to 13 s (64 k-points, bands at 42 k-points) on 4 vCPUs (AMD EPYC), summing to 50 s.", "Our DFT code, HSE06 single point with band energies (12 atoms, 36 k-points, bands at 3 k-points): 40 s on 16 vCPUs (AMD EPYC).", "Our DFT code, r²SCAN DFPT Γ-point phonons, permittivity and Born charges with their ground state (12 atoms, 64 k-points, further k-points of its own for the field's response): 21 s on 16 vCPUs (AMD EPYC).", "pydefect, finite-size charge corrections, 27 runs: 2 to 4 s each on 4 vCPUs (AMD EPYC), summing to 68 s.", "Its runs, timed or not, include those on the perfect crystal, and any on an element, but not those behind its hull of competing phases."]}}